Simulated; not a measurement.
{"formula": "Eu3SiO6", "space_group": "Cmc2_1", "property": "Mössbauer parameters", "of": {"nucleus": "151Eu"}, "method": {"name": "r²SCAN", "program": "dft", "known_error": "In our tests its isomer shifts missed 26 measured ones by 1.3 mm/s on average, of a range of 14."}, "notes": ["The parameters are for atoms at rest. Velocities are for the γ ray of 21.54 keV. The coupling is eQVzz, for the ground level's tabulated quadrupole moment Q of +903 mb (Stone, IAEA, INDC(NDS)-0833, 2021). A site's number counts its element's sites in the structure's order.", "The isomer shift is against EuF₃, from the density at the nucleus by a straight line that is fitted to the measured shifts of 26 sites. It spreads the shifts of Eu(II) about half as widely again as they are measured. For Eu(III) it has held only in oxides and a fluoride. Beside Cl and Br, r²SCAN left that ion partly divalent, and its shift 4 mm/s too low. We haven't compared this nucleus's calculated couplings with measured ones.", "Spin–orbit coupling is left out, which can move the gradients at and beside Eu. In our tests it moved some heavy elements' by next to nothing, and Bi's in Bi₂Se₃ by over half.", "The gradients are those of the magnetic state, whose order, uneven filling of the orbitals or slight distortion can give a site a gradient or an asymmetry that the structure's symmetry forbids.", "In a metal, Eu that is really trivalent or of intermediate valence can come out too nearly divalent, with a shift that is several mm/s too low.", "The remaining notes are on the crystal's structure and ground state.", "r²SCAN can make the volume of a compound of divalent Eu 5% too small. It also binds trivalent Eu too weakly, by about 0.6 eV for each Eu atom beyond its usual error, in our test against measurement.", "r²SCAN can choose the wrong magnetic order in a metal."], "caution": "The crystal's structure or ground state is in some doubt; see the notes after the results.", "structure": {"cell": {"a": 9.103, "b": 11.458, "c": 5.483}, "sites": [["Eu", "4a", 0, 0.1026, 0], ["Eu", "8b", 0.1953, 0.3958, 0.0334], ["Si", "4a", 0, 0.3076, 0.5777], ["O", "4a", 0, 0.2922, 0.2807], ["O", "4a", 0, 0.4445, 0.671], ["O", "8b", 0.1424, 0.2459, 0.711], ["O", "8b", 0.1592, 0.012, 0.2699]], "relaxed_in": "r²SCAN", "starting_structure": "a guess, made by putting other elements into another crystal's structure, and relaxing or resizing it with learned potentials"}, "values": {"sites": {"Eu1": {"isomer_shift_mm_per_s": -2.4, "quadrupole_coupling_mm_per_s": null}, "Eu2": {"isomer_shift_mm_per_s": -3.2, "quadrupole_coupling_mm_per_s": null}}, "mean_isomer_shift_mm_per_s": -3.0}, "ground_state": {"method": "r²SCAN", "program": "dft", "energy_above_hull_meV_per_atom": 0, "magnetic_order": "ferromagnetic", "kind_of_order_is_decided_in_this_method": false}, "notes_on_the_results": {"notes": ["At Eu1 the calculation gives a quadrupole coupling eQVzz of −9.20 mm/s, from Vzz = −7.32 at 45° to its shortest bond (to O) and η = 0.70, with Vzz in 10²¹ V/m².", "At Eu2 the calculation gives a quadrupole coupling eQVzz of −9.87 mm/s, from Vzz = −7.85 at 44° to its shortest bond (to O) and η = 0.79, with Vzz in 10²¹ V/m².", "No quadrupole coupling is given as a value, since the f shell isn't half full, and this calculation can't be relied on for which of its orbitals are filled.", "No hyperfine field is given, since in our tests at Eu and Gd its contact part was 3 to 8 times the whole measured field.", "The remaining notes are on the crystal's structure and ground state.", "Its Eu has a moment of about 6 μB, which marks it as trivalent, or nearly so. The real trivalent ion has no moment in its ground state, since its orbital moment, which is left out here, cancels its spin. r²SCAN also puts its one empty majority-spin 4f level at or just above the Fermi level, which closes any real gap or makes it far too narrow.", "The magnetic order is undecided, since the lowest states are too close to rank with confidence.", "r²SCAN puts europium's filled 4f states too high, which often closes a gap, and then makes its magnetic order unreliable. In that functional the crystal's electrons nearly fill whole bands, so the real one may well be a semiconductor."]}, "run_times": {"this_property": ["r²SCAN single point with electric field gradients, 2 runs (20 atoms, spin-polarised): 3.6 min (336 k-points) and 10 min (686 k-points) on 16 vCPUs (Intel Xeon)."]}}